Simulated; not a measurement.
{"formula": "DyBi2O4Cl", "space_group": "P4/mmm", "property": "refractive index and optical absorption", "method": {"name": "r²SCAN by independent particles, moved to HSE06's gap, without excitons, local fields, phonons or spin–orbit coupling", "program": "our DFT code"}, "notes": ["If p, d or f levels of Bi form a band edge, spin–orbit coupling mixes them, which can brighten a weak or forbidden transition, though not one that parity forbids, and can shrink the spread between polarisations. The 4f electrons of Dy are held in the core, so every transition from or to them is missing, and the real crystal can absorb light below these onsets.", "The onsets share the error of HSE06's gap. In our tests on 56 compounds of Tl, Pb or Bi, HSE06 without spin–orbit coupling missed the measured gap by 0.5 eV on average, and was usually too wide.", "The remaining notes are on the crystal's structure and ground state.", "Dy is calculated as trivalent, with its 4f electrons held in the core, so their moment and levels are left out. Its PAW file is pslibrary's, regenerated with an added f projector that was set by agreement with VASP.", "The gap in r²SCAN is typically 20 to 30% too narrow, by our tests.", "With spin–orbit coupling a gap in r²SCAN is usually too narrow, so it needn't be nearer the real one than the gap without.", "The ground state's values with spin–orbit coupling are our DFT code's without it, plus the changes that VASP finds in r²SCAN, since our DFT code can't add it with our PAW files that hold 4f electrons in the core."], "caution": "Some of these results are doubtful; see the notes after them.", "values": {"refractive_index_at_long_wavelengths": 2.22, "electronic_permittivity": 4.92, "refractive_index_at_589_nm": 2.3, "refractive_index_at_589_nm_by_polarisation": {"across c": 2.32, "along c": 2.25}, "birefringence_at_long_wavelengths": 0.084, "birefringence_at_589_nm": 0.077, "abbe_number": null, "onset_of_direct_absorption_at_1_per_μm_eV": 2.91, "onset_above_band_gap_eV": 0.51, "onset_of_direct_absorption_at_10_per_μm_eV": 4.63, "direct_absorption_at_589_nm_per_μm": 0, "efficiency_of_an_ideal_solar_cell_0.5_μm_thick_by_direct_absorption_percent": 4.5}, "structure": {"cell": {"a": 3.858, "c": 8.976}, "sites": [["Dy", "1a", 0, 0, 0], ["Bi", "2h", 0.5, 0.5, 0.2771], ["O", "4i", 0, 0.5, 0.1534], ["Cl", "1b", 0, 0, 0.5]], "relaxed_in": "r²SCAN", "starting_structure": "a measured one from the Crystallography Open Database"}, "ground_state": {"method": "r²SCAN", "program": "our DFT code", "energy_above_hull_meV_per_atom": 0, "magnetic_order_without_4f_moments": "none"}, "notes_on_the_results": {"notes": ["Every transition is moved up by 0.63 eV, which makes the least direct gap 2.77 eV, as in HSE06. The band gap in HSE06 is 2.41 eV, and without phonons nothing is absorbed between the two.", "The transition across r²SCAN's least direct gap, at Γ, is weak: its Kane energy 2|p|²/m is 1.00 eV, as a mean over polarisations (0.00 across c and 3.0 along c). The first transition at that point whose mean Kane energy is 1 eV or more lies 0.48 eV higher.", "Some polarisation reaches 1 per μm at 2.79 eV, and at 3.32 eV all of them do, a spread of 0.53 eV. By axis, it is first reached at 3.32 eV across c and 2.79 eV along c.", "Up to 10 eV, the mean ε₂, smoothed, has a peak of 10 at 7.1 eV.", "The mean index rises by 0.0705 from 656 to 486 nm, for an Abbe number of 18.5, which doesn't count, since with phonons the crystal would absorb some of that light across its indirect gap.", "Sunlight (AM1.5G) offers 7.4 mA/cm² above the band gap of 2.41 eV, of which a film 500 nm thick on a mirror, with no reflection at its front, absorbs 2.4 by direct transitions. With only the radiative loss of a perfect absorber with that gap, a film's efficiency would be 4.5%. With so indirect a gap a real film also absorbs with a phonon's help, as silicon does, and could be far more efficient.", "Spin–orbit coupling, which is left out, narrows the least direct gap by an estimated 0.15 eV, and may move the onsets by as much.", "The remaining notes are on the crystal's structure and ground state.", "The ground state's band edges weren't searched for again with spin–orbit coupling, so its gap with that may be too wide."], "on_the_method": {"known_error": "We have no test with 4f electrons held in the core, and in our tests on 54 other crystals with direct gaps over 1.2 eV, it missed the refractive index measured below the gap by 3% on average."}}, "run_times": {"this_property": ["Our DFT code, HSE06 single point with band energies (8 atoms, 72 k-points, bands at 3 k-points): 40 s on 16 vCPUs (AMD EPYC).", "Our DFT code, r²SCAN single point with independent-particle optics, 2 runs (8 atoms, 128 k-points): 9 s (1 k-point for the optics, 18 empty bands) and 57 s (33 empty bands) on 4 vCPUs (AMD EPYC).", "Together these used 15 vCPU-minutes."]}}